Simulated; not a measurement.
{"formula": "C4H4N4O2", "space_group": "Pccn", "property": "Bader charges", "method": {"name": "r²SCAN+rVV10, with Bader's analysis of the density", "program": "our DFT code", "known_error": "In our tests on over 100 crystals, our DFT code's and VASP's mean charges of an element differed by 0.01 e in the median, and by about 0.3 e at most, in perchlorates, where our DFT code's match a calculation with all the electrons."}, "notes": ["Sites are numbered by element in the order of the structure's list, and are given only where an element's atoms differ by 0.05 e or more.", "A Bader charge is not an oxidation state: in a salt it's usually smaller, and in an alloy it also counts how the atoms share the space.", "Our own script averages the atoms' charges, and gives any maximum of the density on a bond between two like atoms of a non-metal or metalloid to those atoms.", "The remaining notes are on the crystal's structure and ground state.", "In a crystal of molecules, the gap in r²SCAN+rVV10 was typically 35 to 45% narrower than by G₀W₀ in our tests."], "caution": "The crystal's structure or ground state is in some doubt; see the notes after the results.", "values": {"mean_charges_e": {"C": 0.82, "H": 0.33, "O": -0.51, "N": -0.89}, "charges_of_unlike_sites_e": {"C1": 1.64, "C2": 0.31, "C3": 0.66, "H1": 0.15, "H2": 0.51, "N1": 0.32, "N2": -1.33, "N3": -1.28}, "mean_basin_volumes_Å3": {"C": 8.0, "H": 4.0, "O": 14.4, "N": 14.5}}, "structure": {"cell": {"a": 3.984, "b": 6.72, "c": 20.988}, "sites": [["C", "4c", 0.25, 0.25, 0.0481], ["C", "4c", 0.25, 0.25, 0.1751], ["C", "8e", 0.0908, 0.0991, 0.141], ["H", "8e", 0.0357, 0.0216, 0.8344], ["H", "8e", 0.1333, 0.1356, 0.9617], ["O", "8e", 0.0502, 0.1409, 0.2709], ["N", "4c", 0.25, 0.25, 0.243], ["N", "4c", 0.25, 0.25, 0.4851], ["N", "8e", 0.0914, 0.0968, 0.0782]], "relaxed_in": "r²SCAN+rVV10", "starting_structure": "a measured one from the Crystallography Open Database"}, "ground_state": {"method": "r²SCAN+rVV10", "program": "our DFT code", "energy_above_hull_meV_per_atom": 386, "magnetic_order": "none"}, "notes_on_the_results": {"notes": ["The basins leave out 4% of the cell, where the density is under 0.001 electrons per bohr³.", "The remaining notes are on the crystal's structure and ground state.", "Another structure of this formula, one from the Materials Project in space group Pnma, made of separate C₂H₂ON₂ molecules, lies 128 meV per atom below the crystal."]}, "run_times": {"this_property": ["Our DFT code, r²SCAN+rVV10 single point with Bader charges (56 atoms, 80 k-points): 30 s on 16 vCPUs (Intel Xeon)."]}}